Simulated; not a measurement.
{"formula": "PbMn2I8", "space_group": "C2/m", "property": "Bader charges", "method": {"name": "r²SCAN+U+rVV10 (U = 1.7 eV on Mn), with Bader's analysis of the density", "program": "our DFT code", "known_error": "In our tests on over 100 crystals, our DFT code's and VASP's mean charges of an element differed by 0.01 e in the median, and by about 0.3 e at most, in perchlorates, where our DFT code's match a calculation with all the electrons."}, "notes": ["Sites are numbered by element in the order of the structure's list, and are given only where an element's atoms differ by 0.05 e or more.", "A Bader charge is not an oxidation state: in a salt it's usually smaller, and in an alloy it also counts how the atoms share the space.", "Our own script averages the atoms' charges, and gives any maximum of the density on a bond between two like atoms of a non-metal or metalloid to those atoms.", "The values leave out spin–orbit coupling.", "The remaining notes are on the crystal's structure and ground state.", "In our tests on five chlorides and bromides, the gap in r²SCAN with a U was up to 1.5 eV too narrow.", "r²SCAN+U+rVV10 can choose the wrong magnetic order, or give one to a crystal that really has none."], "caution": "The crystal's structure or ground state is in some doubt; see the notes after the results.", "values": {"mean_charges_e": {"Pb": 1.0, "Mn": 1.15, "I": -0.41}, "charges_of_unlike_sites_e": {"I1": -0.47, "I2": -0.09, "I3": -0.54}, "mean_basin_volumes_Å3": {"Pb": 26.6, "Mn": 16.9, "I": 51.3}}, "structure": {"cell": {"a": 12.432, "b": 11.471, "c": 7.293, "beta": 109}, "sites": [["Pb", "2a", 0, 0, 0], ["Mn", "4i", 0.1934, 0, 0.6782], ["I", "4i", 0.2452, 0, 0.3451], ["I", "4i", 0.436, 0, 0.8001], ["I", "8j", 0.1061, 0.1895, 0.7873]], "relaxed_in": "r²SCAN+U+rVV10 (U = 1.7 eV on Mn)", "starting_structure": "a calculated one from the Alexandria database"}, "ground_state": {"method": "r²SCAN+U+rVV10", "program": "our DFT code", "energy_above_hull_meV_per_atom": 127, "magnetic_order": "antiferromagnetic"}, "notes_on_the_results": {"notes": ["The basins leave out 4% of the cell, where the density is under 0.001 electrons per bohr³.", "The remaining notes are on the crystal's structure and ground state.", "The ground state's band edges weren't searched for again with spin–orbit coupling, so its gap with that may be too wide."]}, "run_times": {"this_property": ["Our DFT code, r²SCAN+U+rVV10 single point with Bader charges (22 atoms, 45 k-points, spin-polarised): 95 s on 16 vCPUs (Intel Xeon)."]}}